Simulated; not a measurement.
{"formula": "ZnSnF6", "space_group": "R-3", "property": "point defect", "of": {"defect": "interstitial F"}, "method": {"name": "HSE06 supercell at one k-point, with the atoms held where r²SCAN left them after a search in PBEsol, and corrected for its size", "program": "VASP 6.6.1, with our DFT code for the band gap and the permittivities, and pydefect 0.10.1 for the correction", "known_error": "This sort of defect wasn't checked systematically, but donors' levels deeper than 0.1 eV were 0.3 eV from measured ones on average, and anion vacancies' 0.5 eV."}, "notes": ["Charges from +1 to −1 were calculated, in a supercell of 64 atoms whose images lie 10.3 Å apart. There, at one mean-value k-point, away from Γ, VASP relaxed eleven defect structures with PBEsol, and then, with r²SCAN, the best at each charge that the defect held. A relaxation stops, often at its first step in the second functional, once it is predicted to gain under 4 meV more in the first or 8 meV in the second, and that gain is counted. One that runs out of steps may have up to 50 meV left. The size correction (after Kumagai and Oba) uses a static permittivity of 5.7 to 6.4 by axis.", "VASP then ran HSE06 on three of the defect's structures and on the perfect cell, with the atoms held. Those are the states that were stable in r²SCAN or might become so, and the hybrid hasn't tested any other charge. The valence-band top is the perfect cell's highest level, moved by r²SCAN's step from its k-point to the true top, and the gap of 6.4 eV is HSE06's by our DFT code. These values leave out spin–orbit coupling, which hardly changes the ground state's gap.", "Each charge's spin was chosen at a k-point that splits degenerate levels, and in PBEsol unless another came close there, so a higher one may be the true one. Only its likeliest places were calculated, so a lower one may have been missed. Only the nearest neighbours are listed, so longer bonds may be left out.", "The remaining notes are on the crystal's structure and ground state.", "The gap of a halide in r²SCAN is typically 25 to 35% too narrow, by our tests."], "caution": "Some of these results are doubtful; see the notes after them.", "structure": {"cell": {"a": 5.137, "c": 13.936}, "sites": [["Zn", "3a", 0, 0, 0], ["Sn", "3b", 0, 0, 0.5], ["F", "18f", 0.0037, 0.373, 0.2488]], "relaxed_in": "r²SCAN", "starting_structure": "a calculated one from the Materials Project"}, "values": {"host_band_gap_eV": 6.36, "stable_charges": [1, 0, -1], "transition_levels": [{"charges": "+1/0", "above_valence_band_eV": 0.96, "below_conduction_band_eV": 5.4}, {"charges": "0/-1", "above_valence_band_eV": 2.28, "below_conduction_band_eV": 4.08}]}, "ground_state": {"method": "r²SCAN", "program": "our DFT code", "energy_above_hull_meV_per_atom": 0, "magnetic_order": "none"}, "notes_on_the_results": {"notes": ["As the Fermi level rises through the gap, the defect's charge goes from +1 to 0, then −1. (+1/0) lies 0.96 eV above the valence-band top and 5.40 eV below the conduction-band bottom. (0/−1) lies 2.28 eV above the valence-band top and 4.08 eV below the conduction-band bottom.", "Counting from the valence-band top, the study from r²SCAN's energies, in the same gap, has (+1/0) at 1.16 eV; (0/−1) at 2.39 eV.", "At a charge of −1, it has 1 Zn at 2.05 Å, 1 Sn at 2.05 Å and 4 F at 2.35 to 2.45 Å, and one F atom has moved 0.9 Å away from it. At a charge of 0, with one unpaired electron and 93% of the atoms' spin on two F, it has 1 F at 1.92 Å, 1 Zn at 2.13 Å and 1 Sn at 2.14 Å, and one F atom has moved 1.0 Å away from it. At a charge of +1, it has 2 F at 1.70 Å.", "At a charge of +1, HSE06 leaves a force of 0.7 eV/Å, net of any in the perfect cell, on an atom, so that state might gain up to some tenths of an eV by relaxing.", "In r²SCAN another spin lay about as low at a charge of +1. The hybrid wasn't run with that spin, so such a charge may be more stable than it seems here.", "In the study in r²SCAN, the last hole at a charge of +1 is bound hardly more deeply, if at all, than one that traps itself in the perfect crystal, which gains 1.14 eV with its self-interaction avoided. So it may belong or pass to the host, and that charge may not be stable. HSE06 often makes so wide a gap too narrow, by a few tenths of an eV or, in the widest, by over 2 eV, so levels may lie further from one edge or both than is given, and one just inside the true gap may be missed."]}, "run_times": {"this_property": ["Our DFT code, r²SCAN single point (8 atoms, 98 k-points): 6 s on 4 vCPUs (AMD EPYC).", "Our DFT code, HSE06 single point (8 atoms, 4×4×4 k-mesh): 11 s on 16 vCPUs (AMD EPYC).", "Our DFT code, r²SCAN single point with band energies (8 atoms, 6×6×6 k-mesh, bands at 4 k-points): 7 s on 4 vCPUs (AMD EPYC).", "Our DFT code, r²SCAN DFPT Γ-point phonons, permittivity and Born charges with their ground state (8 atoms, 98 k-points, further k-points of its own for the field's response): 11 s on 16 vCPUs (AMD EPYC).", "pydefect, finite-size charge corrections, 14 runs: 2 s each on 4 vCPUs, summing to 28 s.", "Its runs, timed or not, include those on the perfect crystal, and the semilocal search for the defect's structures."]}}